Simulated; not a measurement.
{"formula": "Na3Ba2NpS6", "space_group": "C2/m", "property": "magnetic ground state among collinear orders", "method": {"name": "r²SCAN+rVV10", "program": "dft", "known_error": "On compounds of Ce, Yb and the actinides in our tests, it told rightly whether a magnet has a net moment or is an antiferromagnet in 29 of 41, and gave moments to 30 of 43 that have no magnetic order."}, "notes": ["The moments are spins alone, and a site's is that within a sphere whose radius is about 0.4 of its atom's shortest bond.", "A label such as S1 counts that element's sites, in the structure's order.", "The values with spin–orbit coupling rest on a further run, with no atom moved and the spins started along c. All the others leave it out. A small change in an actinide's spin doesn't show that the coupling matters little.", "A partly filled 5f shell has several states in r²SCAN, and a calculation can end in one that is up to 0.1 eV per atom above the lowest, with another gap and another ranking of the magnetic orders.", "The moments on neptunium are the spins alone, without the orbital moment, which opposes the spin and is usually as large or larger. The real moments on neptunium, and their order, may be quite different, or they may vanish.", "r²SCAN puts the filled 5f levels of neptunium too high and the empty ones too low, so the real gap may be much wider than r²SCAN's."], "caution": "Some of these results are doubtful; see the notes after them.", "values": {"magnetic_order": "antiferromagnetic", "kind_of_order_is_decided_in_this_method": true, "net_moment_μB_per_formula_unit": 0.0, "site_moments_μB": {"Np": [2.39, -2.39], "S1": [0.09, -0.09], "S2": [0.06, -0.06]}, "with_spin_orbit": {"sizes_of_spin_moments_μB": {"Np": 2.19}}, "without_it_on_the_same_k_points": {"sizes_of_spin_moments_μB": {"Np": 2.39}}, "list_of_orders": [{"order": "the ground state's order (spins opposed in all of the Np–Np pairs at 6.90 Å and none at 7.52 Å)", "energy_meV_per_magnetic_atom": -1.9}, {"order": "spins opposed in all of the Np–Np pairs at 6.90 Å and 2/3 at 7.52 Å", "energy_meV_per_magnetic_atom": -1.2}, {"order": "spins opposed in none of the Np–Np pairs at 6.90 Å and 2/3 at 7.52 Å", "energy_meV_per_magnetic_atom": -0.4}, {"order": "parallel spins", "energy_meV_per_magnetic_atom": 0}]}, "structure": {"cell": {"a": 7.516, "b": 13.048, "c": 6.905, "beta": 111.26}, "sites": [["Na", "2a", 0, 0, 0], ["Na", "4g", 0, 0.3434, 0], ["Ba", "4h", 0, 0.1693, 0.5], ["Np", "2d", 0, 0.5, 0.5], ["S", "4i", 0.2873, 0, 0.7254], ["S", "8j", 0.2259, 0.3568, 0.7453]], "relaxed_in": "r²SCAN+rVV10", "starting_structure": "a calculated one from the Alexandria database"}, "ground_state": {"method": "r²SCAN+rVV10", "program": "dft", "energy_above_hull_meV_per_atom": 61}, "notes_on_the_results": {"notes": ["By their coarse meshes of k-points, the list's energies can be several meV off.", "Spins are opposed in all of the Np–Np pairs at 6.90 Å and in none at 7.52 Å. The spins form alternating (001) layers, 6.4 Å apart. With its spins parallel, the net moment is 2.00 μB per formula unit, which counts the spin outside the spheres too.", "This is the lowest state found from seven collinear starts. The list's distances and energies, per Np, are from rougher runs with fewer k-points, on the structure relaxed from parallel spins. With the full k-points, and relaxed only where that promised a gain, this state lies 1.9 meV per Np below parallel spins. Relaxing this order promised next to no gain, so its structure is the one to which the parallel start relaxed. The list leaves out the state without moments, which lies at +1031."]}}